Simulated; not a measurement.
{"formula": "Na4Ba3As4", "space_group": "Immm", "property": "electric field gradients and quadrupole couplings", "method": {"name": "r²SCAN+rVV10", "program": "dft", "known_error": "In our tests on 74 crystals, 83 quadrupole couplings of various elements lay typically 10% from the measured ones, and within 25% four times in five, though small ones can be far off."}, "notes": ["The gradients are for atoms at rest. Vzz is the tensor's principal value of largest size. A coupling is the size of eQVzz/h, for the isotope's tabulated quadrupole moment Q (Stone, IAEA, INDC(NDS)-0833, 2021). A site's number counts its element's sites in the structure's order."], "caution": "Some of these results are doubtful; see the notes after them.", "structure": {"cell": {"a": 4.912, "b": 7.613, "c": 16.196}, "sites": [["Na", "8l", 0, 0.2997, 0.3244], ["Ba", "2a", 0, 0, 0], ["Ba", "4j", 0.5, 0, 0.3727], ["As", "4h", 0, 0.1647, 0.5], ["As", "4i", 0, 0, 0.2086]], "relaxed_in": "r²SCAN+rVV10", "starting_structure": "a calculated one, made by putting other elements into a structure from the Materials Project or the Crystallography Open Database and relaxing it with the learned potential PET-OMat"}, "values": {"sites": {"Na": {"Vzz_1e21_V_per_m2": -0.4, "asymmetry": 0.9, "isotope": "23Na", "quadrupole_coupling_size_MHz": 1.01, "highest_NQR_line_MHz": 0.569}, "Ba1": {"Vzz_1e21_V_per_m2": -12.9, "asymmetry": 0.87, "isotope": "137Ba", "quadrupole_coupling_size_MHz": 73.9, "highest_NQR_line_MHz": 41.3}, "Ba2": {"Vzz_1e21_V_per_m2": 6.18, "asymmetry": 0.51, "isotope": "137Ba", "quadrupole_coupling_size_MHz": 35.2, "highest_NQR_line_MHz": 18.4}, "As1": {"Vzz_1e21_V_per_m2": 30.1, "asymmetry": 0.06, "Vzz_axis": "along b (towards a neighbouring As)", "isotope": "75As", "quadrupole_coupling_size_MHz": 227, "highest_NQR_line_MHz": 113}, "As2": {"Vzz_1e21_V_per_m2": 3.67, "asymmetry": 0.11, "Vzz_axis": "along b", "isotope": "75As", "quadrupole_coupling_size_MHz": 27.6, "highest_NQR_line_MHz": 13.8}}}, "ground_state": {"method": "r²SCAN+rVV10", "program": "dft", "energy_above_hull_meV_per_atom": 0, "magnetic_order": "none"}, "notes_on_the_results": {"notes": ["By Löwdin's projections, As1's p orbital along the axis of Vzz holds 0.96 electrons, and the two across it 1.47 each on average; As2's p orbital along the axis of Vzz holds 1.47 electrons, and the two across it 1.50 each on average. These counts move charge from anions to cations, so they compare only between sites with like neighbours, and to about 0.03 electron. In our tests such counts followed large changes of a gradient, but not always those of about 10%.", "Where the asymmetry is near 1, Vzz's sign and axis say little.", "The remaining notes are on the crystal's structure and ground state.", "In r²SCAN+rVV10, a gap as narrow as this crystal's is often half the real one, or less."]}, "run_times": {"this_property": ["r²SCAN+rVV10 single point with electric field gradients (11 atoms, 135 k-points): 14 s on 4 vCPUs (AMD EPYC).", "r²SCAN+rVV10 single point (11 atoms, 135 k-points): 17 s on 4 vCPUs (AMD EPYC).", "Together these used 2.1 vCPU-minutes."]}}